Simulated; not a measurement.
{"formula": "SrPd2As2", "space_group": "I4/mmm", "property": "Bader charges", "method": {"name": "r²SCAN, with Bader's analysis of the density", "program": "our DFT code", "known_error": "In our tests on over 100 crystals, our DFT code's and VASP's mean charges of an element differed by 0.01 e in the median, and by about 0.3 e at most, in perchlorates, where our DFT code's match a calculation with all the electrons."}, "notes": ["Sites are numbered by element in the order of the structure's list, and are given only where an element's atoms differ by 0.05 e or more.", "A Bader charge is not an oxidation state: in a salt it's usually smaller, and in an alloy it also counts how the atoms share the space.", "Our own script averages the atoms' charges, and gives any maximum of the density on a bond between two like atoms of a non-metal or metalloid to those atoms.", "Electrons between the atoms, as in an electride, count as an atom's unless the density has a maximum there.", "The remaining notes are on the crystal's structure and ground state.", "A crystal with this formula and space group has been made, but this one began from another, predicted structure, and needn't have the same arrangement of atoms."], "values": {"mean_charges_e": {"Sr": 1.45, "Pd": -0.37, "As": -0.35}, "charges_of_unlike_sites_e": {"Pd1": -0.3, "Pd2": -0.45, "As1": -0.22, "As2": -0.48}, "mean_basin_volumes_Å3": {"Sr": 18.3, "Pd": 20.2, "As": 20.8}}, "structure": {"cell": {"a": 4.414, "c": 20.576}, "sites": [["Sr", "4e", 0, 0, 0.1229], ["Pd", "4c", 0, 0.5, 0], ["Pd", "4e", 0, 0, 0.3092], ["As", "4d", 0, 0.5, 0.25], ["As", "4e", 0, 0, 0.4313]], "relaxed_in": "r²SCAN", "starting_structure": "a calculated one from the Alexandria database"}, "ground_state": {"method": "r²SCAN", "program": "our DFT code", "energy_above_hull_meV_per_atom": 3, "magnetic_order": "none"}, "run_times": {"this_property": ["Our DFT code, r²SCAN single point with Bader charges (10 atoms, 512 k-points): 53 s on 4 vCPUs (Intel Xeon)."]}}